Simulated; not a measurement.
{"formula": "ErCu2Ge2", "space_group": "I4/mmm", "property": "plasma frequency and Fermi velocity", "method": {"name": "r²SCAN", "program": "Our DFT code and BoltzTraP2 26.3.1", "known_error": "In our tests on 28 metals, its plasma frequencies missed the measured ones by 13% in the median and were mostly too high, most of all in the magnets Fe and FeSn, at 1.7 and 2.6 times the measured."}, "notes": ["BoltzTraP2 interpolated the bands from 264 irreducible k-points. The sums over the Fermi surface are at 300 K, without spin–orbit coupling. The plasma frequency is Drude's, unscreened. All electrons are taken to have one mean free path λ, which isn't calculated. Correlations that make electrons heavier are left out.", "The remaining notes are on the crystal's structure and ground state.", "Er is calculated as trivalent, with its 4f electrons held in the core, so their moment and levels are left out. Its PAW file is pslibrary's, regenerated with an added f projector that was set by agreement with VASP."], "structure": {"cell": {"a": 3.994, "c": 10.266}, "sites": [["Er", "2a", 0, 0, 0], ["Cu", "4d", 0, 0.5, 0.25], ["Ge", "4e", 0, 0, 0.3817]], "relaxed_in": "r²SCAN", "starting_structure": "a calculated one from the Materials Project"}, "values": {"plasma_frequency_eV": 4.72, "rms_fermi_velocity_1e5_m_per_s": 8.35, "resistivity_times_mean_free_path_1e-16_ohm_m2": 19.2, "lowest_plasma_frequency_eV": 4.25, "highest_plasma_frequency_eV": 4.94, "resistivity_times_mean_free_path_along_best_axis_1e-16_ohm_m2": 18.9, "resistivity_times_mean_free_path_along_worst_axis_1e-16_ohm_m2": 19.9}, "ground_state": {"method": "r²SCAN", "program": "our DFT code", "energy_above_hull_meV_per_atom": 0, "magnetic_order_without_4f_moments": "none"}, "notes_on_the_results": {"notes": ["The plasma frequency is 4.94 eV in the ab plane and 4.25 along c, with a root mean square of 4.72. On their own k-mesh, these sums have 0.20 states per eV and atom at the Fermi level.", "The resistivity times λ is 18.9 × 10⁻¹⁶ Ω m² in the ab plane and 19.9 along c, with a harmonic mean of 19.2."]}, "run_times": {"this_property": ["Our DFT code, r²SCAN single point with band energies, 3 runs (5 atoms, 576 k-points): from 8 s (bands at 89 k-points) to 17 s (bands at 320 k-points) on 4 vCPUs (AMD EPYC), summing to 35 s.", "BoltzTraP2, band interpolation and Boltzmann transport, 2 runs (5 atoms, 2 bands): 5 s (89 irreducible k-points) and 6 s (264 irreducible k-points) on 4 vCPUs (AMD EPYC).", "Together these used 3.1 vCPU-minutes."]}}